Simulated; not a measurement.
{"formula": "Dy2O3", "space_group": "Ia-3", "property": "a dopant's or impurity's charge states, levels and formation energy", "of": {"defect": "Al on Dy's site", "site": ["Dy", "8a", 0, 0, 0]}, "series": ["Guests on Dy's site in Dy2O3 (Ia-3)", "Al on Dy's site in different crystals"], "results": {"r²SCAN": {"method": {"name": "r²SCAN supercell at one k-point, searched from several starting structures in PBEsol, corrected for its size, and set against HSE06's band edges, with the energies of the states that are stable or nearly so from a larger supercell of 160 atoms", "program": "VASP 6.6.1 for the supercells and the alignment of the band edges, and our DFT code for the host's permittivities, gap in HSE06 and competing phases, with our own scripts for the search, the relaxations and the size correction", "known_error": "As it's run here, against 16 measured levels of s and p elements on a site (12 in Si or Ge), this method was 0.09 eV off on average, or 7% of the gap (34% at worst), where guessing mid-gap is 31% off. That passed our mark. It gave no value for 2 more. The tests of the method as it's run here weren't blind: the calculation, and our rules for which values count, were refined after results on those cases had been seen, though nothing was fitted to them. Localised holes have come out as much as 0.8 eV too deep, which for Zn in Ga₂O₃ was 108% of the measured depth. Formation energies were checked only for 8 interstitial 3d metals in Si, and were 0.43 eV (16%) from measured ones on average, and mostly too low.", "formation_energies": "They are VASP's, all lowered by 0.15 eV, which is our DFT code's difference from it on single points at a charge of 0, each with its own elements. That is because VASP's PAW files here are lighter. For these runs in our DFT code, VASP's structures were stretched evenly by 0.67% in length, to its own lattice for this crystal."}, "values": {"host_band_gap_in_HSE06_eV": 5.45, "stable_charges": [1, 0], "further_charges_may_be_stable": true, "transition_levels": [{"charges": "+1/0", "rests_on": "the carrier's orbital in the distorted cell without it, which avoids self-interaction", "above_valence_band_eV": 1.05, "below_conduction_band_eV": 4.41, "kind": "hole localised at the defect"}], "formation_energy_with_fermi_level_at_valence_band_top_eV": {"+1": 1.08, "0": 2.12, "-1": 7.77, "-2": 13.23}, "formation_energy_with_fermi_level_in_mid_gap_eV": 2.12, "growth_for_these_energies": {"favours_the_defect": "most", "chemical_potentials_from_elements_at_0_K_eV": {"Al": -6.92, "Dy": -7.83}, "in_equilibrium_with": ["solid DyAlO₃ from the Materials Project"]}, "unpaired_electrons_outside_4f_shells": {"+1": 1, "0": 0}, "capture_of_a_carrier": {"charge_before": 1, "captures": "electron", "zero_phonon_line_eV": 4.41, "relaxation_energy_eV": 1.31, "mean_phonon_energy_meV": 56, "huang_rhys_factor": 23.5, "classical_barrier_to_nonradiative_capture_eV": 1.82, "emission_peak_if_radiative_eV": 3.09, "emission_width_at_300_K_eV": 0.72}}, "bader_charges": {"method": "Bader's partition of r²SCAN's density in our DFT code, on VASP's structures and spins, in units of e. They are usually much smaller than formal charges. For these runs in our DFT code, VASP's structures were stretched evenly by 0.67% in length, to its own lattice for this crystal.", "by_the_cell's_charge": {"+3": {"guest": 2.56, "atom_that_it_replaces": 2.17, "nearest_neighbours": [{"element": "O", "count": 4, "mean_charge": -1.34, "in_the_perfect_crystal": -1.44}]}, "0": {"guest": 2.58, "atom_that_it_replaces": 2.17, "nearest_neighbours": [{"element": "O", "count": 6, "mean_charge": -1.51, "in_the_perfect_crystal": -1.44}]}}}, "second_code": {"method": "Our DFT code repeated the stable states in r²SCAN as single points on VASP's structures and spins, with its own PAW files and its own energies of the elements. It then searched each for a lower electronic state, with the spin free and the atoms held. The structures, the band edges, any change in a larger supercell and any hydrogen-like estimate are taken from the first calculation, so those aren't checked. For these runs in our DFT code, VASP's structures were stretched evenly by 0.67% in length, to its own lattice for this crystal. For a localised carrier only the closed shell at its structure was repeated, since its energy is taken from that.", "levels_above_valence_band": {"(+1/0)": {"VASP_eV": 1.05, "dft_eV": 1.03, "difference_as_percent_of_the_gap": -0.3}}, "formation_energy_from_the_elements_in_mid_gap": {"VASP_eV": 3.18, "dft_eV": 3.03, "difference_as_percent": -4.7}, "search_by_charge": {"+3": "It found no state more than 0.05 eV lower.", "0": "It found no state more than 0.05 eV lower."}}}, "HSE06": {"method": {"name": "HSE06 supercell at one k-point, with the atoms relaxed from where r²SCAN left them after a search in PBEsol, and also from where the other hybrid did, and corrected for its size, with r²SCAN's changes of energy in a larger supercell of 160 atoms", "program": "Our DFT code, after the semilocal runs in VASP 6.6.1, with our own scripts for the search, the relaxations and the size correction", "known_error": "As it's run here, against 18 measured levels of s and p elements on a site (13 in Si or Ge), this method was 0.08 eV off on average, or 9% of the gap (36% at worst), and mostly too high, where guessing mid-gap is 32% off. That passed our mark. The tests of the method as it's run here weren't blind: the calculation, and our rules for which values count, were refined after results on those cases had been seen, though nothing was fitted to them. It usually binds a localised hole less deeply than the study in r²SCAN does."}, "values": {"host_band_gap_eV": 5.46, "stable_charges": [3, 2, 0], "further_charges_may_be_stable": true, "transition_levels": [{"charges": "+3/+2", "above_valence_band_eV": 0.28, "below_conduction_band_eV": 5.19}, {"charges": "+2/0", "above_valence_band_eV": 0.75, "below_conduction_band_eV": 4.72}]}}, "DD-RSH-CAM": {"method": {"name": "DD-RSH-CAM supercell at one k-point, with the atoms relaxed from where r²SCAN left them after a search in PBEsol, and corrected for its size, with r²SCAN's changes of energy in a larger supercell of 160 atoms", "program": "Our DFT code, after the semilocal runs in VASP 6.6.1, with our own scripts for the search, the relaxations and the size correction", "known_error": "As it's run here, against 16 measured levels of s and p elements on a site (13 in Si or Ge), this method was 0.10 eV off on average, or 10% of the gap (42% at worst), and mostly too high, where guessing mid-gap is 31% off. That passed our mark. It gave no value for 2 more. The tests of the method as it's run here weren't blind: the calculation, and our rules for which values count, were refined after results on those cases had been seen, though nothing was fitted to them. Localised holes have come out over 1 eV too deep, which for Li in MgO is over 150% of the measured depth."}, "values": {"stable_charges": null, "transition_levels": null}}}, "formation_energy_from_the_elements_in_mid_gap": {"about": "The guest comes from its element at 0 K, and any atom that it replaces returns to its own, so no compound limits their chemical potentials. The Fermi level is in the middle of HSE06's gap, and each method has its own lowest charge there. The elements have r²SCAN's structures and magnetic orders in each method, but for weak moments and moves worth under 0.05 eV, and any change that r²SCAN found in a larger supercell is added in each. Unless it's noted otherwise, the r²SCAN and rev-vdW-DF2 values are VASP's, shifted by our DFT code's difference from it on single points in r²SCAN. The HSE06 value comes from the same code and supercells as its levels, with no dispersion forces. The rev-vdW-DF2 value comes from single points in VASP on r²SCAN's structures and spins, at each charge within 0.5 eV of the lowest in r²SCAN. HSE06's and rev-vdW-DF2's formation energies haven't been checked against measurements. The 4f electrons of Dy are held in the core, in the metal too, which may move all these values alike by some tenths of an eV.", "r²SCAN": {"program": "VASP, shifted towards our DFT code", "charge": 0, "energy_eV": 3.03}, "HSE06": {"no_value": "It isn't settled in this method."}, "rev-vdW-DF2": {"program": "VASP, shifted towards our DFT code", "charge": 0, "energy_eV": 2.7}, "agreement": {"on_the_sign": "they agree", "spread_eV": 0.33, "spread_as_percent_of_the_mean_size": 12}}, "explaining_quantities": {"about": "These are for the first supercell, and the charges that came out stable, except those whose energy is only an estimate. Each functional relaxes from the last one's structure, and stops once it's predicted to gain under 8 meV more (16 in r²SCAN, after its first step), so distances may be a few hundredths of an Å off its own minimum, or still the last one's. One k-point can split bonds that should be equal, by as much as 6% for a soft centre in a narrow gap, and so a splitting of that size doesn't show a real distortion. A guest's move off its site may be false too. Orbitals are Kohn–Sham ones at the supercell's one k-point, which misses the band edges, and count from that functional's own valence-band top with no correction for the cell's charge, so they aren't transition levels. The nearest atoms needn't all be bonded.", "host_band_edges_on_r²SCAN's_structure_with_the_mean_potentials_aligned": {"r²SCAN": {"valence_band_top_eV": 0.0, "conduction_band_bottom_eV": 4.52}, "HSE06": {"valence_band_top_eV": -0.75, "conduction_band_bottom_eV": 4.7}}, "host_static_permittivity_in_r²SCAN_principal_values": [12.7, 12.7, 12.7], "r²SCAN": {"moments_and_shares": "within VASP's atomic spheres", "nearest_atoms_of_the_replaced_atom_Å": {"O": [2.28, 2.28, 2.28, 2.28, 2.28, 2.28]}, "by_charge": {"+3": {"is_settled": false, "nearest_atoms_Å": {"O": [1.77, 1.77, 1.79, 1.86, 2.62, 2.89]}, "guest_off_its_site_Å": 0.63, "largest_move_of_a_host_atom_Å": 1.91, "the_cell's_moment_μB": 1, "moment_on_the_guest_μB": 0.0, "highest_filled_orbital": {"eV": -0.11, "percent_on_the_guest": 0}, "lowest_empty_orbital": {"eV": 0.82, "percent_on_the_guest": 0}}, "+1": {"nearest_atoms_Å": {"O": [1.93, 1.95, 1.97, 2.03, 2.06, 2.1]}, "guest_off_its_site_Å": 0.14, "largest_move_of_a_host_atom_Å": 0.45, "percent_of_the_trapped_carrier_on_the_guest": 0}, "0": {"no_atom_moved_in_this_functional": true, "nearest_atoms_Å": {"O": [2.05, 2.05, 2.05, 2.06, 2.06, 2.06]}, "guest_off_its_site_Å": 0.01, "largest_move_of_a_host_atom_Å": 0.26, "the_cell's_moment_μB": 0, "highest_filled_orbital": {"eV": 0.03, "percent_on_the_guest": 0}, "lowest_empty_orbital": {"eV": 4.66, "percent_on_the_guest": 3}}}}, "HSE06": {"moments_and_shares": "Hirshfeld's and Voronoi's, in our DFT code", "nearest_atoms_of_the_replaced_atom_Å": {"O": [2.28, 2.28, 2.28, 2.28, 2.28, 2.28]}, "by_charge": {"+4": {"is_settled": false, "nearest_atoms_Å": {"O": [1.73, 1.74, 1.75, 1.91, 2.52, 2.68]}, "guest_off_its_site_Å": 0.77, "largest_move_of_a_host_atom_Å": 2.01, "the_cell's_moment_μB": 0, "highest_filled_orbital": {"eV": -0.13, "percent_on_the_guest": 0}, "lowest_empty_orbital": {"eV": 4.42, "percent_on_the_guest": 1}}, "+3": {"nearest_atoms_Å": {"O": [1.75, 1.76, 1.77, 1.84, 2.58, 2.8]}, "guest_off_its_site_Å": 0.62, "largest_move_of_a_host_atom_Å": 1.9, "the_cell's_moment_μB": 1, "moment_on_the_guest_μB": 0.0, "highest_filled_orbital": {"eV": -0.11, "percent_on_the_guest": 0}, "lowest_empty_orbital": {"eV": 2.3, "percent_on_the_guest": 0}}, "+2": {"nearest_atoms_Å": {"O": [1.83, 1.83, 1.95, 2.0, 2.05, 2.07]}, "guest_off_its_site_Å": 0.35, "largest_move_of_a_host_atom_Å": 0.79, "the_cell's_moment_μB": 0, "highest_filled_orbital": {"eV": -0.03, "percent_on_the_guest": 0}, "lowest_empty_orbital": {"eV": 4.73, "percent_on_the_guest": 0}}, "0": {"nearest_atoms_Å": {"O": [2.02, 2.02, 2.02, 2.03, 2.03, 2.03]}, "guest_off_its_site_Å": 0.01, "largest_move_of_a_host_atom_Å": 0.29, "the_cell's_moment_μB": 0, "highest_filled_orbital": {"eV": 0.04, "percent_on_the_guest": 0}, "lowest_empty_orbital": {"eV": 5.63, "percent_on_the_guest": 2}}}}, "DD-RSH-CAM": {"moments_and_shares": "Hirshfeld's and Voronoi's, in our DFT code", "nearest_atoms_of_the_replaced_atom_Å": {"O": [2.28, 2.28, 2.28, 2.28, 2.28, 2.28]}, "by_charge": {"+4": {"is_settled": false, "nearest_atoms_Å": {"O": [1.72, 1.73, 1.73, 1.88, 2.53, 2.66]}, "guest_off_its_site_Å": 0.77, "largest_move_of_a_host_atom_Å": 2.03, "the_cell's_moment_μB": 0, "highest_filled_orbital": {"eV": -0.13, "percent_on_the_guest": 0}, "lowest_empty_orbital": {"eV": 5.97, "percent_on_the_guest": 1}}, "+3": {"is_settled": false, "nearest_atoms_Å": {"O": [1.75, 1.76, 1.76, 1.8, 2.55, 2.91]}, "guest_off_its_site_Å": 0.62, "largest_move_of_a_host_atom_Å": 1.89, "the_cell's_moment_μB": 1, "moment_on_the_guest_μB": 0.0, "highest_filled_orbital": {"eV": -0.11, "percent_on_the_guest": 0}, "lowest_empty_orbital": {"eV": 4.18, "percent_on_the_guest": 0}}, "+2": {"is_settled": false, "nearest_atoms_Å": {"O": [1.81, 1.81, 1.94, 1.99, 2.03, 2.07]}, "guest_off_its_site_Å": 0.35, "largest_move_of_a_host_atom_Å": 0.8, "the_cell's_moment_μB": 0, "highest_filled_orbital": {"eV": -0.03, "percent_on_the_guest": 0}, "lowest_empty_orbital": {"eV": 6.46, "percent_on_the_guest": 0}}, "0": {"is_settled": false, "nearest_atoms_Å": {"O": [2.01, 2.01, 2.01, 2.02, 2.02, 2.02]}, "guest_off_its_site_Å": 0.0, "largest_move_of_a_host_atom_Å": 0.3, "the_cell's_moment_μB": 0, "highest_filled_orbital": {"eV": 0.07, "percent_on_the_guest": 0}, "lowest_empty_orbital": {"eV": 6.94, "percent_on_the_guest": 2}}, "-1": {"is_settled": false, "nearest_atoms_Å": {"O": [2.0, 2.0, 2.0, 2.01, 2.01, 2.01]}, "guest_off_its_site_Å": 0.0, "the_cell's_moment_μB": 1, "moment_on_the_guest_μB": 0.02, "highest_filled_orbital": {"eV": 5.83, "percent_on_the_guest": 2}, "lowest_empty_orbital": {"eV": 6.9, "percent_on_the_guest": 1}}, "-2": {"is_settled": false, "nearest_atoms_Å": {"O": [1.81, 1.81, 1.81], "Dy": [2.96, 2.96, 2.97]}, "guest_off_its_site_Å": 1.25, "largest_move_of_a_host_atom_Å": 0.34, "the_cell's_moment_μB": 0, "highest_filled_orbital": {"eV": 4.39, "percent_on_the_guest": 32}, "lowest_empty_orbital": {"eV": 7.24, "percent_on_the_guest": 2}}}}}, "structure": {"host": {"relaxed_in": "r²SCAN", "relaxed_by": "VASP 6.6.1", "cell": {"a": 10.599}, "sites": [["Dy", "8a", 0, 0, 0], ["Dy", "24d", 0.2823, 0, 0.25], ["O", "48e", 0.0986, 0.1412, 0.6295]], "starting_structure": "a calculated one from the Materials Project"}, "defect_in_r²SCAN": {"supercell_vectors_Å": [[0.0, 0.0, -10.599], [0.0, 10.599, 0.0], [10.599, 0.0, 0.0]], "the_16_nearest_atoms_from_the_guest_by_charge_Å": {"+3, not settled": [["O", -0.72, 1.46, 0.7], ["O", 1.45, -0.82, 0.61], ["O", -1.26, -1.19, 0.45], ["O", 0.0, 0.07, -1.85], ["O", -1.07, 1.02, -2.17], ["O", 1.76, 1.55, -1.69], ["Dy", -2.18, 0.09, 2.14], ["Dy", 0.17, -2.59, 1.73], ["Dy", -2.45, 2.42, -0.54], ["Dy", 0.2, 2.76, 2.39], ["O", -0.87, -1.39, 3.33], ["O", 1.53, 1.12, 3.19], ["Dy", 2.98, -2.25, -0.48], ["Dy", 3.16, 0.16, 2.05], ["Dy", -2.48, -2.85, -0.6], ["O", -3.72, 1.16, 0.9]], "+1": [["O", -0.74, 1.32, 1.19], ["O", -1.24, -1.29, 0.77], ["O", 0.9, -1.17, -1.31], ["O", 1.42, 1.1, -0.93], ["O", -1.22, 0.87, -1.41], ["O", 1.38, -0.9, 1.31], ["Dy", -2.14, -0.04, 2.51], ["Dy", -2.5, 2.23, -0.06], ["Dy", 0.13, -2.61, 2.16], ["Dy", 0.04, 2.55, -2.35], ["Dy", 2.72, -2.23, -0.07], ["Dy", 2.41, 0.01, -2.77], ["Dy", 0.14, 2.61, 2.87], ["Dy", -2.51, -2.97, -0.11], ["Dy", -2.86, -0.04, -2.7], ["Dy", 3.06, 0.01, 2.55]], "0": [["O", -0.86, 1.34, 1.28], ["O", 1.28, -0.86, 1.34], ["O", 1.34, 1.28, -0.86], ["O", 0.86, -1.36, -1.29], ["O", -1.29, 0.86, -1.36], ["O", -1.36, -1.29, 0.86], ["Dy", 2.23, 0.02, -2.59], ["Dy", -2.59, 2.23, 0.02], ["Dy", 0.02, -2.59, 2.23], ["Dy", -2.24, -0.03, 2.58], ["Dy", 2.58, -2.24, -0.03], ["Dy", -0.03, 2.58, -2.24], ["Dy", 2.96, 0.03, 2.62], ["Dy", 2.62, 2.96, 0.03], ["Dy", 0.03, 2.62, 2.96], ["Dy", -2.96, -0.03, -2.63]]}}}, "notes": {"on all the methods": ["Charges from +4 to −2 were calculated, in a supercell of 80 atoms whose images lie 10.6 Å apart. There, at one mean-value k-point, away from Γ, VASP relaxed 146 defect structures with PBEsol, and then, with r²SCAN, the best at each charge that the defect held. A relaxation stops, often at its first step in the second functional, once it is predicted to gain under 4 meV more in the first or 8 meV in the second (16 after its first step), and that gain is counted. One that runs out of steps may have up to 50 meV left. The size correction (after Kumagai and Oba) uses a static permittivity of 12.7. Of the structures in PBEsol, 64 began from random distortions on the reported site, at charges of +4, +3, +2, 0, −1 and −2, and 31 of these came to no usable end. Where PBEsol left other forms near the best there, the lowest few were relaxed in r²SCAN too. Last, ten in PBEsol began from the best structure of a nearby charge. That stage found no clearly lower state that is counted. Each of two sites of Dy had its own search through the charges. The numbers here are for the site Dy1, on which the defect costs least in r²SCAN, to within 0.1 eV, in mid-gap.", "An electron that might trap itself beside it wasn't sought.", "An element's sites are numbered in the order in which the structure lists them.", "Every value leaves out spin–orbit coupling, which in r²SCAN narrows the host's gap by 0.02 eV (0%).", "The host was relaxed with its symmetry kept. On a coarser k-mesh that both codes took, VASP's gap with the supercell's PAW files differs from our DFT code's in HSE06 by +0.041 eV (+0.7%), and in DD-RSH-CAM by +0.044 eV (+0.7%). The conduction-band bottom is set by our DFT code's gap, so depths below it from VASP's cells would change by as much against VASP's own.", "DD-RSH-CAM's share of exact exchange comes from the electronic permittivity in r²SCAN, and wasn't made self-consistent. Fitted to the screening in the random-phase approximation on r²SCAN's bands, its inverse range is 1.41 Å⁻¹.", "The search can still miss a lower structure. In 91 settled defects of a random sample, twelve further random starting structures at each charge that they held lowered the least energy at some Fermi level by over 0.1 eV in 11, in r²SCAN's first supercell. The median of those falls was 0.4 eV (17% of the gap), and the largest 1.9 eV. Counting unstable charges too, 27 of 424 states fell by over 0.1 eV. This record's values include no such further random structures.", "Our DFT code ran the hybrids, and any G₀W₀, on VASP's lattice, where its own r²SCAN has this crystal under a pressure of 3.3 GPa. ", "To scale any error here, 0.1 eV is 1.8% of this crystal's gap in HSE06. The tests and other runs of ours that the methods' notes cite mostly used earlier builds of the programs."], "on r²SCAN": ["Aligned by the mean electrostatic potential, HSE06's valence-band top lies 0.75 eV below r²SCAN's, and its conduction-band bottom 0.18 eV above r²SCAN's, whose gap is 4.52 eV with the supercell's settings. The 4f electrons of Dy are held in the core, so any band edge, level or trapping that they would bring is left out. Unless it is said below, a deep level stays put while those edges move, so its depth changes by that edge's shift.", "With r²SCAN, VASP also relaxed the states that are stable or nearly so in a larger supercell, of 160 atoms whose images lie 15.0 Å apart, and corrected them likewise. That changed their energies by +0.06 eV at +3, −0.01 eV at +2, −0.04 eV at +1 with the hole trapped, 0.00 eV at 0, +0.04 eV at −1 and +0.05 eV at −2. The results include those changes, while the structures and the relaxation that follows a capture are the first cell's. Any other charge takes the change of the nearest one that was repeated without a trapped carrier. Counting from the valence-band top, the first cell alone gave (+3/+1) unsettled at 0.44 eV; (+1/0) at 1.01 eV.", "At the level (+1/0) the hole is localised on a pair of O that were 2.72 Å apart. Its energy is taken from the orbital that it empties, in the distorted cell with that orbital filled, since r²SCAN would spread it out, and moves with the valence-band top from r²SCAN to HSE06. No negative state was found to be stable in the gap (though the crossing (0/−1) lies only 0.19 eV inside the conduction band).", "At a charge of 0, it has 6 O at 2.05 Å, where Dy had 6 O at 2.28 Å. At a charge of +3, with one unpaired electron and 79% of the atoms' spin on two O, it has 4 O at 1.77 to 1.86 Å, where Dy had 6 O at 2.28 Å (of which 2 O are now 2.62 to 2.89 Å away), and lies 0.6 Å off the site, and one O atom has moved 1.9 Å off its site, and two O have formed a bond of 1.46 Å. At a charge of +1 the defect has the localised hole. It is shared by two O, which close from 2.72 to 2.36 Å and hold 43% and 35% of its orbital.", "At a charge of +2 it or the atoms near it can rearrange, but the best such structure that was found misses being stable by 0.06 eV where it comes nearest: it has 6 O at 1.85 to 2.10 Å, where Dy had 6 O at 2.28 Å, and lies 0.4 Å off the site, and 2 O atoms have moved 0.7 to 0.8 Å towards the defect's site, and two O have formed a bond of 1.56 Å.", "At a charge of +1 the defect can capture an electron from the conduction-band bottom, which frees 4.41 eV. The atoms then move, by 2.8 amu^½ Å in mass-weighted distance, and give 1.31 eV to phonons, so the emission peaks at 3.09 eV. Of that relaxation, 0.31 eV is the correction for the cell's size, mostly for the ions' polarisation beyond it. The motion and its forces are only those within the cell. By the forces that set off that motion, the phonons' mean energy is 56 meV, and so the Huang–Rhys factor is 24. That makes the band 0.64 eV wide at half its height in the cold, and 0.72 eV at 300 K. The two states' parabolas cross 1.8 eV up, which is the classical barrier to capture without light. Any error in HSE06's gap passes into these energies. Stiff modes rule the phonons' mean energy, so the Huang–Rhys factor is a lower bound. In our tests of an earlier version of this method in GaN, emission peaks were 0.15 to 0.9 eV too low, or 4 to 26% of its gap.", "The levels on the other site are only for information, and are from r²SCAN's energies in the first supercell, counted from HSE06's valence-band top. On Dy2 it costs as much in mid-gap, and has (+3/+2) at 0.22 eV; (+2/+1) unsettled at 0.72 eV; (+1/0) at 1.18 eV; (0/−1) at 5.26 eV.", "At a charge of +3, some of the holes are in a bond between the host's own O atoms. In r²SCAN the lowest such bond that we found in the perfect crystal, calculated likewise, has its own level (+2/0) 0.33 eV above the valence-band top. The defect's state in r²SCAN lies only 0.12 eV lower than it would with such holes in such bonds far away, so they are taken as the host's, and that method counts no charge from +3 up. By this method a hole also traps itself in the perfect crystal, by 0.48 eV, so no more than the rest of its depth binds it to the defect. Whether a charge more positive than +1 is stable isn't known, since that turns on an energy that this method can't give.", "These numbers aren't settled, and are only for information. With the Fermi level at the valence-band top, the formation energy came out at 0.31 eV at a charge of +3 and 0.76 eV at +2. Counted from the valence-band top, the runs put the level (+3/+1) at 0.39 eV.", "O₂ is taken as no richer than at 1000 K and 1 bar, and all else is at 0 K.", "At a charge of −1, where it isn't stable, the last carriers may be the band's own, which only so small a cell holds near the defect. HSE06 often makes so wide a gap too narrow, by a few tenths of an eV or, in the widest, by over 2 eV, so levels may lie further from one edge or both than is given, and one just inside the true gap may be missed. The edges' error also passes into the formation energies of charged states, and of those with a shallow or localised carrier.", "The chemical potentials rest on energies at 0 K in r²SCAN, by our DFT code, of the elements, the host and any competing phases, each relaxed within its symmetry and searched for lower magnetic states in small cells. Those phases were picked from lists of known and predicted crystals by earlier calculations and learned potentials' estimates, so one may have been missed. Unmeasured cells that seem to be only the host with a little of the guest weren't counted.", "The formation energy depends only on the difference between the two chemical potentials, and other pairs may give the same.", "In our DFT code's runs too the 4f electrons of Dy were held in the core, which can put a potential that is counted from the metal some tenths of an eV off.", "Between the charges +3 and 0 this Al's Bader charge changes by only 0.02 e, so the carriers that make that difference probably lie mostly on the host's atoms.", "Only the nearest neighbours are listed, so longer bonds may be left out."], "on HSE06": ["Our DFT code then relaxed the perfect cell and nine of the defect's structures in HSE06, on the same lattice. The perfect cell's atoms hardly moved. The valence-band top and the gap of 5.46 eV are HSE06's by our DFT code for the crystal's own cell, whose atoms were relaxed likewise, but on a k-mesh and with its symmetry kept. That widened the gap by 0.01 eV. The 4f electrons of Dy are held in the core, so any band edge, level or trapping that they would bring is left out.", "At a charge of +4, some of the holes are in a bond between the host's own O atoms. In HSE06 the lowest such bond that we found in the perfect crystal, calculated likewise, has its own level (+2/0) 0.40 eV above the valence-band top. The defect's state in HSE06 lies 0.33 eV higher than it would with such holes in such bonds far away (by that bond's energy in the first supercell), so they are taken as the host's, and that method counts no charge from +4 up. Whether a charge more positive than +3 is stable isn't known.", "At each structure's end our DFT code searched for a lower electronic state, with the net spin free. The atoms were held in that search, so it can miss a state that is lower only once they have moved. For the states that count it found none more than 0.03 eV lower.", "At a charge of +1 the defect was also relaxed from the structure and spin that it has in DD-RSH-CAM, which gave no clearly lower state that it holds tightly.", "With r²SCAN, VASP also relaxed the states that are stable or nearly so in a larger supercell, of 160 atoms whose images lie 15.0 Å apart, and corrected them likewise. That changed their energies by +0.06 eV at +3, −0.01 eV at +2, −0.04 eV at +1, 0.00 eV at 0, +0.04 eV at −1 and +0.05 eV at −2. HSE06 wasn't run in that cell, and its energies at those charges are given the same changes. Any other charge takes the change of the nearest one that was repeated without a trapped carrier. Where its own hole is spread and not trapped, that state takes the change of the one without it.", "As the Fermi level rises through the gap, the defect's charge seems to go from +4 to +3, then +2, then 0. (+4/+3) isn't settled, and came out 0.21 eV above the valence-band top and 5.25 eV below the conduction-band bottom. (+3/+2) lies 0.28 eV above the valence-band top and 5.19 eV below the conduction-band bottom. (+2/0) lies 0.75 eV above the valence-band top and 4.72 eV below the conduction-band bottom. It takes more than one electron at once, but there the charge +1 lies 0.07 eV higher, so near that a negative U isn't shown. No negative state was found to be stable in the gap (though the crossing (0/−1) lies only 0.08 eV inside the conduction band).", "Counting from the valence-band top, the study from r²SCAN's energies, in HSE06's gap of 5.45 eV on r²SCAN's structure, has (+3/+1) unsettled at 0.39 eV; (+1/0) at 1.05 eV. That study's energy at a charge of +1 isn't plain r²SCAN's, whose self-interaction tends to spread a carrier. The trapped hole's energy is taken from its orbital, as calculated in the same structure without that carrier. Not all of that study's levels are settled.", "At a charge of 0, it has 6 O at 2.02 Å, where Dy had 6 O at 2.28 Å. At a charge of +2, it has 6 O at 1.83 to 2.07 Å, where Dy had 6 O at 2.28 Å, and lies 0.4 Å off the site, and 2 O atoms have moved 0.7 to 0.8 Å towards the defect's site, and two O have formed a bond of 1.52 Å. At a charge of +3, with one unpaired electron and 87% of the atoms' spin on two O, it has 4 O at 1.75 to 1.84 Å, where Dy had 6 O at 2.28 Å (of which 2 O are now 2.58 to 2.80 Å away), and lies 0.6 Å off the site, and one O atom has moved 1.9 Å off its site, and two O have formed a bond of 1.43 Å. At a charge of +4, it has 4 O at 1.73 to 1.91 Å, where Dy had 6 O at 2.28 Å (of which 2 O are now 2.52 to 2.68 Å away), and lies 0.8 Å off the site, and one O atom has moved 2.0 Å off its site, and two O have formed a bond of 1.41 Å.", "At a charge of −2 it can rearrange, but the best such structure that was found misses being stable by 0.36 eV where it comes nearest: it has 3 O at 1.82 Å, where Dy had 6 O at 2.28 Å (of which 3 O are now 3.36 Å away), and lies 1.3 Å off the site.", "The defect's own relaxation in HSE06 gained 1.41 eV at +4, 0.07 eV at +3, 0.05 eV at +2, 0.02 eV at +1, 0.03 eV at 0, 0.02 eV at −1 and 0.02 eV at −2. With self-interaction taken out, the study in r²SCAN traps a hole 1.05 eV from the valence-band top, at a charge of +1. Methods can differ by half an eV or more on such a carrier, even on one structure.", "The following capture's numbers are only for information, and aren't settled, since one of its two states isn't counted as stable. At a charge of +2 the defect can capture an electron from the conduction-band bottom, which frees 4.65 eV. The atoms then move, by 4.1 amu^½ Å in mass-weighted distance, and give 3.78 eV to phonons, so the emission peaks at 0.86 eV. Of that relaxation, 0.30 eV is the correction for the cell's size, mostly for the ions' polarisation beyond it. The motion and its forces are only those within the cell. By the forces that set off that motion, the phonons' mean energy is 60 meV, and so the Huang–Rhys factor is 63. That makes the band 1.13 eV wide at half its height in the cold, and 1.24 eV at 300 K. The two states' parabolas cross 0.05 eV up, which is the classical barrier to capture without light. Any error in HSE06's gap passes into these energies. This capture is at the level (+2/+1), 0.82 eV above the valence-band top and 4.65 eV below the conduction-band bottom. That isn't among the levels above, since the state at a charge of +1 misses being stable by 0.07 eV where it comes nearest. In that state, with one unpaired electron and 90% of the atoms' spin on two O, it has 6 O at 1.92 to 2.09 Å, where Dy had 6 O at 2.28 Å.", "That near the valence-band top, and at so high a charge, (+4/+3) and (+3/+2) may not lie in the gap at all, given the error of the correction for the cell's size.", "The levels on the other site are only for information, and are from r²SCAN's energies in the first supercell, counted from HSE06's valence-band top. On Dy2 it costs as much in mid-gap, and has (+3/+2) at 0.22 eV; (+2/+1) unsettled at 0.72 eV; (+1/0) at 1.18 eV; (0/−1) at 5.26 eV.", "In the study in r²SCAN, but for the move of the valence-band top to HSE06's, the last hole at a charge of +3 and +2 is bound hardly more deeply, if at all, than one that traps itself in the perfect crystal, which gains 0.48 eV with its self-interaction avoided. So it may belong or pass to the host, and those charges may not be stable. HSE06 often makes so wide a gap too narrow, by a few tenths of an eV or, in the widest, by over 2 eV, so levels may lie further from one edge or both than is given, and one just inside the true gap may be missed.", "The search can miss holes that are trapped on separate anions, and the hybrid was given a further start for them only where its notes say so, on one choice of atoms. So a state with several holes may lie lower than any here, by some tenths of an eV or more, which would move or add levels on the valence band's side.", "At a charge of +3 or +2, some of the holes are in a bond between the host's own O atoms. In HSE06 the lowest such bond that we found in the perfect crystal, calculated likewise, has its own level (+2/0) 0.40 eV above the valence-band top. To move two of the defect's holes into one far away would cost 0.29 eV at +3 and 0.69 eV at +2.", "This Al has no valence electron left to give once the defect's charge is 0, so at +2 and +4 the further holes are on the host's atoms.", "Only the nearest neighbours are listed, so longer bonds may be left out."], "on DD-RSH-CAM": ["Our DFT code then relaxed the perfect cell and eight of the defect's structures in DD-RSH-CAM, on the same lattice. The perfect cell's atoms hardly moved. The valence-band top and the gap of 6.73 eV are DD-RSH-CAM's by our DFT code for the crystal's own cell, whose atoms were relaxed likewise, but on a k-mesh and with its symmetry kept. That narrowed the gap by 0.01 eV. The 4f electrons of Dy are held in the core, so any band edge, level or trapping that they would bring is left out. DD-RSH-CAM's share of exact exchange falls from 100% at short range to 25% at long range, which is the inverse of the crystal's electronic permittivity, and is half way between at 0.3 Å.", "At each structure's end our DFT code searched for a lower electronic state, with the net spin free. The atoms were held in that search, so it can miss a state that is lower only once they have moved. For the states that count it found none more than 0.03 eV lower.", "With r²SCAN, VASP also relaxed the states that are stable or nearly so in a larger supercell, of 160 atoms whose images lie 15.0 Å apart, and corrected them likewise. That changed their energies by +0.06 eV at +3, −0.01 eV at +2, −0.04 eV at +1, 0.00 eV at 0, +0.04 eV at −1 and +0.05 eV at −2. DD-RSH-CAM wasn't run in that cell, and its energies at those charges are given the same changes. Any other charge takes the change of the nearest one that was repeated without a trapped carrier. Where its own hole is spread and not trapped, that state takes the change of the one without it.", "Its levels in DD-RSH-CAM aren't settled, since at a charge of −1 a carrier has a wide orbital, which in so small a cell gains up to 0.4 eV too much by exchange with itself.", "Counting from the valence-band top, the study from r²SCAN's energies, in HSE06's gap of 5.5 eV, has (+3/+1) unsettled at 0.39 eV; (+1/0) at 1.05 eV. That puts (+1/0) 4.41 eV below HSE06's conduction-band bottom. That study's energy at a charge of +1 isn't plain r²SCAN's, whose self-interaction tends to spread a carrier. The trapped hole's energy is taken from its orbital, as calculated in the same structure without that carrier. Not all of that study's levels are settled.", "These further numbers aren't settled. By DD-RSH-CAM's own states, at +4, +3, +2, +1, 0, −1 and −2, (+4/+3) lies 1.12 eV above the valence-band top, (+3/+2) lies 1.40 eV above the valence-band top, the metastable (+1/0) lies 1.74 eV above the valence-band top, (+2/0) lies 1.78 eV above the valence-band top, (0/−1) lies 0.20 eV below the conduction-band bottom and (−1/−2) lies 0.10 eV below the conduction-band bottom. The energy of so spread an electron depends on the cell. At its one k-point, the perfect crystal's lowest empty level lies 0.45 eV above the conduction-band bottom, and the electron gains up to 0.42 eV by exchange with itself."]}, "run_times": ["HSE06 single point, with a search for lower states, in our DFT code, 2 runs (80 atoms): 390 to 626 s each on 8 vCPUs (AMD EPYC).", "HSE06 relaxation, with a search for lower states, in our DFT code, 11 runs (80 atoms): 262 to 4,246 s each on 8 vCPUs (AMD EPYC, Intel Xeon).", "HSE06 band edges of the host in our DFT code (40 atoms): 62 s on 16 vCPUs (AMD EPYC).", "HSE06 relaxation of the host's own cell in our DFT code (40 atoms): 125 s on 8 vCPUs (AMD EPYC).", "HSE06 band edges of the host in our DFT code (40 atoms): 200 s on 8 vCPUs (Intel Xeon).", "DD-RSH-CAM single point, with a search for lower states, in our DFT code (80 atoms): 574 s on 8 vCPUs (AMD EPYC).", "DD-RSH-CAM relaxation, with a search for lower states, in our DFT code, 9 runs (80 atoms): 232 to 6,078 s each on 8 vCPUs (AMD EPYC, Intel Xeon).", "DD-RSH-CAM band edges of the host in our DFT code (40 atoms): 78 s on 16 vCPUs (AMD EPYC).", "DD-RSH-CAM relaxation of the host's own cell in our DFT code (40 atoms): 244 s on 8 vCPUs (AMD EPYC).", "DD-RSH-CAM band edges of the host in our DFT code (40 atoms): 572 s on 8 vCPUs (Intel Xeon).", "HSE06 single point of a reference in our DFT code, 2 runs (1 to 2 atoms): 11 to 31 s each on 8 vCPUs (AMD EPYC).", "r²SCAN single point, with a search for lower states, in our DFT code, 4 runs (80 atoms): 59 to 124 s each on 8 vCPUs (AMD EPYC).", "r²SCAN single point of a reference in our DFT code, 2 runs (1 to 2 atoms): 3 to 4 s each on 8 vCPUs (AMD EPYC)."]}